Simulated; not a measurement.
{"formula": "VRuRh", "space_group": "P6_3/mmc", "property": "optical response and colour of a metal", "method": {"name": "r²SCAN", "program": "dft", "known_error": "In our tests on 21 metals, its reflectance near 633 nm missed the measured one by 4 percentage points in the median, but by 19 to 28 in copper, TiN and AuAl₂, and in an earlier test by 38 in VN."}, "notes": ["The spectrum is that of independent particles, without local fields or spin–orbit coupling. The free electrons' damping isn't calculated, but taken as 0.1 eV. The transitions between bands are smeared by 0.1 eV, and their lifetimes, which would smooth peaks and dips, are left out.", "A reflectance is a flat surface's at normal incidence, and the colour is that of its mirror reflection in daylight. They and ε are means over polarisations. The film is free-standing and has that mean ε, and the sunlight is AM1.5G. The sphere is far smaller than the wavelength, and a value for a range is a mean over photon energy.", "The lowest plasmon is taken as the first energy at which ε₁ rises through zero with an ε₂ under 2, or under 5 if that zero is sharp. The strongest peak of energy loss can lie far higher. Over 8 eV ε₁ often grazes zero, so the plasmon can be many eV wide, and another zero could have counted. Its energy hasn't been tested against measurement."], "structure": {"cell": {"a": 4.197, "c": 5.294}, "sites": [["V", "2c", "1/3", "2/3", 0.25], ["Ru", "2a", 0, 0, 0], ["Rh", "2d", "1/3", "2/3", 0.75]], "relaxed_in": "r²SCAN", "starting_structure": "a calculated one from the Alexandria database"}, "values": {"unscreened_plasma_energy_of_free_electrons_eV": 4.19, "least_unscreened_plasma_energy_over_polarisations_eV": 3.91, "polarisation_of_plasmon_and_onset": "along c", "lowest_plasmon_eV": 10.3, "interband_onset_eV": null, "reflectance_percent": {"450 nm": 70, "550 nm": 69, "633 nm": 71, "650 nm": 70}, "permittivity_at_633_nm": {"ε1": 4.1, "ε2": 69}, "interband_ε2": {"0.5 eV": 37, "0.75 eV": 27, "1 eV": 50, "1.25 eV": 39, "1.5 eV": 53, "2 eV": 67, "3 eV": 33, "5 eV": 8.6}, "colour_CIELAB": {"L*": 87, "a*": 1, "b*": -1, "C*": 1}, "sunlight_absorbed_by_an_opaque_piece_percent": 33, "daylight_through_a_10_nm_film_percent": 6, "width_of_hyperbolic_range_eV": 0.0, "absorption_of_a_small_sphere_in_water_um2_per_um3": {"400 to 700 nm": 5.4, "700 to 1350 nm": 1.8}, "mean_interband_ε2_from_800_to_2500_nm": 40}, "ground_state": {"method": "r²SCAN", "program": "dft", "energy_above_hull_meV_per_atom": 37, "magnetic_order": "none"}, "notes_on_the_results": {"notes": ["The free electrons' plasma energy is 4.19 eV (3.9 across c and 4.7 along c). The plasmon is given for light polarised along c, where the crystal conducts best. That polarisation's ε₁ first rises through zero at 0.66 eV, but with an ε₂ of 30 that is too damped to count as a plasmon. The lowest zero that is sharp, or has little loss, is the plasmon at 10.30 eV.", "Up to 8 eV, the mean ε₂ of the transitions between bands has a local peak of 71 at 1.8 eV. For light polarised along c, the ε₂ of the transitions between bands is already over 1 at 0.3 eV, the lowest energy that is looked at, so no onset is given. A clear window, in which it stays under 1 just above the plasmon, is looked for only where the plasmon lies under 5 eV.", "The absorption of a small sphere of it in water has no strong, clear peak between 0.5 and 5 eV, but rises to 51 μm² per μm³ by 5 eV. The sphere's plasmon needs ε₁ near −3.5 and a small ε₂.", "From 0.59 eV to 0.65 eV, ε₁ is negative for one polarisation and positive for another. But to count as hyperbolic it has to be larger in size than ε₂ in both, and no such range is 0.05 eV wide. Within that stretch it comes nearest at 0.63 eV, where ε is 8.9 + 30i across c and −9.7 + 32i along c."]}, "run_times": {"this_property": ["r²SCAN single point with independent-particle optics (6 atoms, 968 k-points, 103 bands, k·p interpolation between the k-points): 2.1 min on 4 vCPUs (Intel Xeon)."]}}